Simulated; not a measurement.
{"formula": "Pd4Te", "space_group": "Fdd2", "property": "Bader charges", "method": {"name": "r²SCAN, with Bader's analysis of the density", "program": "our DFT code", "known_error": "In our tests on over 100 crystals, our DFT code's and VASP's mean charges of an element differed by 0.01 e in the median, and by about 0.3 e at most, in perchlorates, where our DFT code's match a calculation with all the electrons."}, "notes": ["A Bader charge is not an oxidation state: in a salt it's usually smaller, and in an alloy it also counts how the atoms share the space.", "Our own script averages the atoms' charges, and gives any maximum of the density on a bond between two like atoms of a non-metal or metalloid to those atoms.", "Electrons between the atoms, as in an electride, count as an atom's unless the density has a maximum there.", "The values leave out spin–orbit coupling."], "structure": {"cell": {"a": 9.71, "b": 13.206, "c": 5.167}, "sites": [["Pd", "16b", 0.0548, 0.1977, 0], ["Pd", "16b", 0.0553, 0.1051, 0.5153], ["Te", "8a", 0, 0, 0.0886]], "relaxed_in": "r²SCAN", "starting_structure": "a calculated one from the Alexandria database"}, "values": {"mean_charges_e": {"Pd": -0.1, "Te": 0.42}, "mean_basin_volumes_Å3": {"Pd": 16.1, "Te": 18.6}}, "ground_state": {"method": "r²SCAN", "program": "our DFT code", "energy_above_hull_meV_per_atom": 49, "magnetic_order": "none"}, "notes_on_the_results": {"notes": ["The remaining notes are on the crystal's structure and ground state.", "Another structure of this formula, one built by analogy with a form of Pd₄Se, in space group P-42_1c, lies 8 meV per atom below the crystal."]}, "run_times": {"this_property": ["Our DFT code, r²SCAN single point with Bader charges (10 atoms, 500 k-points): 31 s on 4 vCPUs (AMD EPYC)."]}}